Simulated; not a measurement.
{"formula": "BaCdAsF", "space_group": "P4/nmm", "property": "dielectric response", "method": {"name": "r²SCAN perturbation theory, at 0 K", "program": "dft", "known_error": "In our tests against measurements, in r²SCAN, electronic permittivities of main-group and closed-shell compounds were typically 4% too high (65 crystals), and static ones under 20 were 4% off (85, mostly measured at room temperature)."}, "notes": ["In our tests on crystals that have gaps under 1.5 eV and no Pb or Bi, the electronic permittivity was up to 40% off.", "The indices and the reflectance, at normal incidence, hold well below the gap and above the vibrations, and the polarisability is by Clausius and Mossotti's relation. A single permittivity is a mean over directions, and the single index and the reflectance follow from the mean electronic permittivity. The principal indices are listed lowest first, and the birefringence is their spread.", "Tensors have x along a and y in the plane of a and b, and a Born tensor is that of the atom at its site's listed position, with a row for each direction of the field.", "The listed frequencies are harmonic, at Γ and transverse, with each degenerate set given once. Stability away from Γ wasn't calculated.", "The remaining notes are on the crystal's structure and ground state.", "The gap in r²SCAN is typically 20 to 30% too narrow, by our tests."], "caution": "Some of these results are doubtful; see the notes after them.", "values": {"static_permittivity": 17.3, "electronic_permittivity": 7.06, "ionic_permittivity": 10.3, "refractive_index": 2.66, "principal_refractive_indices": [2.212, 2.853, 2.853], "birefringence": 0.64, "reflectance_below_the_gap": 0.205, "electronic_polarisability_Å3_per_formula_unit": 15.0, "static_permittivity_tensor": [[18.6, 0, 0], [0, 18.6, 0], [0, 0, 14.8]], "electronic_permittivity_tensor": [[8.14, 0, 0], [0, 8.14, 0], [0, 0, 4.89]], "born_charges_e": [{"site": "Ba", "mean": 3.08, "tensor": [[2.81, 0, 0], [0, 2.81, 0], [0, 0, 3.63]]}, {"site": "Cd", "mean": 1.69, "tensor": [[2.23, 0, 0], [0, 2.23, 0], [0, 0, 0.59]]}, {"site": "As", "mean": -2.86, "tensor": [[-3.5, 0, 0], [0, -3.5, 0], [0, 0, -1.6]]}, {"site": "F", "mean": -1.9, "tensor": [[-1.55, 0, 0], [0, -1.55, 0], [0, 0, -2.62]]}], "infrared_active_frequencies_cm-1": [57, 74, 123, 169, 198, 255], "permittivity_that_each_adds": [0.15, 1.55, 5.46, 1.01, 1.36, 0.75], "other_optical_frequencies_cm-1": [74, 88, 91, 123, 151, 171, 200, 238], "highest_polar_longitudinal_frequency_cm-1": 327}, "structure": {"origin_choice": 2, "cell": {"a": 4.426, "c": 9.58}, "sites": [["Ba", "2c", 0.25, 0.25, 0.3467], ["Cd", "2a", 0.75, 0.25, 0], ["As", "2c", 0.25, 0.25, 0.8237], ["F", "2b", 0.75, 0.25, 0.5]], "relaxed_in": "r²SCAN", "starting_structure": "a calculated one from the Materials Project"}, "ground_state": {"method": "r²SCAN", "program": "dft", "energy_above_hull_meV_per_atom": 0, "magnetic_order": "none"}, "notes_on_the_results": {"notes": ["The k-mesh may be coarse for the vibrations. It wasn't refined further, since a small error in their forces would change the static permittivity by under 4%.", "The least direct gap is only 1.31 eV in r²SCAN, whose gaps are usually too narrow, so the electronic permittivity and the figures that grow with it may be too large. In our tests r²SCAN's ε∞ was 7% above measurement in GaAs, but 29% in Cu₂O, whose band edge has d states.", "Of the 10.3 that the ions add to the mean permittivity, 5.46 comes from the vibration at 123 cm⁻¹ (kinetic energy 72% As and 24% Cd), 1.55 from that at 74 cm⁻¹ (54% Ba, 23% As and 22% Cd) and 1.36 from that at 198 cm⁻¹ (89% F and 11% Ba). The lowest vibration that adds 0.1 or more is at 57 cm⁻¹ (46% Ba and 43% Cd), and adds 0.15. The polar vibrations' mean frequency, weighted by what each adds and taken over inverse squares, is 115 cm⁻¹.", "The lowest optical vibration's kinetic energy is 46% Ba and 43% Cd, and the highest one's 78% F and 12% As.", "The structure's symmetry forbids piezoelectricity."]}, "run_times": {"this_property": ["r²SCAN DFPT Γ-point phonons, permittivity and Born charges with their ground state (8 atoms, 128 k-points, 432-point k-mesh for the density and further k-points of its own for the field's response): 46 s on 16 vCPUs (AMD EPYC)."]}}